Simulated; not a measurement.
{"series": "Ions by the loss of X from WX4, in the gas", "what_changes": "the ligand X", "about": "These values are gathered from the members' own records, and the series may have further members that aren't given here. A pair of members is compared in the methods that have both. The methods disagree on it if two put it in opposite orders, each by more than any stated margin, and it's otherwise too close to tell if one is within that margin. Signs are counted likewise. A percentage is null where the mean size is within the margin. Agreement between methods doesn't show that they're right.", "quantities": [{"quantity": "the threshold at 0 K of dissociative attachment, with the electron on what is lost, in eV", "methods_and_checks": ["A threshold is the least energy that an electron has to bring for the parts at rest, with no barrier or resonance calculated, and a negative one means that the step gives out energy. Single points in PySCF, in a triple-zeta basis with diffuse functions (quadruple zeta for CCSD(T)), on ωB97X-D3(BJ) structures, with a shared spin–orbit shift and, unless the value is vertical, zero-point energy. A member may never have been made. Each ion has the lowest form that any start reached. Other isomers weren't searched for, and may lie lower. Thresholds of attachment aren't checked against measurements."], "members": [{"member": "e⁻ + WH4 → WH3 + H⁻ (X = H)", "ωB97M-V": 2.19, "PBE0-D3(BJ)": 2.24, "r²SCAN-D4": 2.27, "B2GP-PLYP-D3(BJ)": 2.38, "CCSD(T)": 2.18}, {"member": "e⁻ + WMe4 → WMe3 + CH3⁻ (X = Me)", "ωB97M-V": 2.95, "PBE0-D3(BJ)": 3.0, "r²SCAN-D4": 3.01, "B2GP-PLYP-D3(BJ)": 3.05, "CCSD(T)": 2.87}, {"member": "e⁻ + WF4 → WF3 + F⁻ (X = F)", "note": "The doublet of WF3 lies too close to its quartet to be sure of its spin.", "ωB97M-V": 2.17, "PBE0-D3(BJ)": 1.98, "r²SCAN-D4": 2.27, "B2GP-PLYP-D3(BJ)": 2.12, "CCSD(T)": 2.11}, {"member": "e⁻ + WCl4 → WCl3 + Cl⁻ (X = Cl)", "ωB97M-V": 0.21, "PBE0-D3(BJ)": 0.32, "r²SCAN-D4": 0.45, "B2GP-PLYP-D3(BJ)": 0.4, "CCSD(T)": 0.21}, {"member": "e⁻ + WBr4 → WBr3 + Br⁻ (X = Br)", "ωB97M-V": -0.09, "PBE0-D3(BJ)": 0.05, "r²SCAN-D4": 0.16, "B2GP-PLYP-D3(BJ)": 0.23, "CCSD(T)": -0.07}, {"member": "e⁻ + W(OH)4 → W(OH)3 + OH⁻ (X = OH, hydroxo)", "note": "The doublet of W(OH)3 lies too close to its quartet to be sure of its spin.", "ωB97M-V": 2.74, "PBE0-D3(BJ)": 2.64, "r²SCAN-D4": 2.82, "B2GP-PLYP-D3(BJ)": 2.76, "CCSD(T)": 2.64}, {"member": "e⁻ + W(OMe)4 → W(OMe)3 + OCH3⁻ (X = OMe, methoxo)", "ωB97M-V": 2.6, "PBE0-D3(BJ)": 2.61, "r²SCAN-D4": 2.75, "B2GP-PLYP-D3(BJ)": 2.74}], "agreement": {"margin": 0.05, "all methods": {"on_each_member's_sign": {"agree": 6, "disagree": 1}, "on_each_pair's_order": {"agree": 19, "disagree": 0, "too_close_to_tell": 2}}, "PBE0-D3(BJ) against ωB97M-V": {"on_each_member's_sign": {"agree": 6, "disagree": 0, "too_close_to_tell": 1}, "on_each_pair's_order": {"agree": 19, "disagree": 0, "too_close_to_tell": 2}, "mean_difference": 0.01, "mean_absolute_difference_as_percent_of_the_mean_size": 5.0, "mean_absolute_difference_in_changes_between_members_as_percent_of_their_mean_size": 9.9}, "r²SCAN-D4 against ωB97M-V": {"on_each_member's_sign": {"agree": 6, "disagree": 1}, "on_each_pair's_order": {"agree": 20, "disagree": 0, "too_close_to_tell": 1}, "mean_difference": 0.137, "mean_absolute_difference_as_percent_of_the_mean_size": 7.4, "mean_absolute_difference_in_changes_between_members_as_percent_of_their_mean_size": 6.6}, "B2GP-PLYP-D3(BJ) against ωB97M-V": {"on_each_member's_sign": {"agree": 6, "disagree": 1}, "on_each_pair's_order": {"agree": 19, "disagree": 0, "too_close_to_tell": 2}, "mean_difference": 0.13, "mean_absolute_difference_as_percent_of_the_mean_size": 7.8, "mean_absolute_difference_in_changes_between_members_as_percent_of_their_mean_size": 10.5}, "CCSD(T) against ωB97M-V": {"on_each_member's_sign": {"agree": 6, "disagree": 0}, "on_each_pair's_order": {"agree": 14, "disagree": 0, "too_close_to_tell": 1}, "mean_difference": -0.0383, "mean_absolute_difference_as_percent_of_the_mean_size": 2.6, "mean_absolute_difference_in_changes_between_members_as_percent_of_their_mean_size": 3.9}}}, {"quantity": "the threshold at 0 K of dissociative ionisation, in eV", "methods_and_checks": ["A threshold is the least energy that an electron has to bring for the parts at rest, with no barrier or resonance calculated, and a negative one means that the step gives out energy. Single points in PySCF, in a triple-zeta basis with diffuse functions (quadruple zeta for CCSD(T)), on ωB97X-D3(BJ) structures, with a shared spin–orbit shift and, unless the value is vertical, zero-point energy. A member may never have been made. Each ion has the lowest form that any start reached. Other isomers weren't searched for, and may lie lower. The check that follows covers only the members that are marked as within it. On 16 measured thresholds of dissociative ionisation (of halomethanes, three hydrides and three carbonyls), ωB97M-V is off by a mean of 0.25 eV (2.1%), which passes the limit of 3% that was set beforehand, as do its trends."], "members": [{"member": "e⁻ + WH4 → WH3⁺ (rearranged) + H + 2 e⁻ (X = H)", "note": "WH3⁺ has 1 new H–H contact at a bonding distance (0.81 Å). So this value isn't comparable with an intact ion's. The triplet of WH3⁺ lies too close to its quintet to be sure of its spin.", "ωB97M-V": 11.57, "PBE0-D3(BJ)": 11.4, "r²SCAN-D4": 11.63, "B2GP-PLYP-D3(BJ)": 11.44, "CCSD(T)": 11.4}, {"member": "e⁻ + WMe4 → WMe3⁺ + CH3 + 2 e⁻ (X = Me)", "note": "The singlet of WMe3⁺ lies too close to its triplet to be sure of its spin.", "ωB97M-V": 9.92, "PBE0-D3(BJ)": 9.82, "r²SCAN-D4": 9.71, "B2GP-PLYP-D3(BJ)": 9.86, "CCSD(T)": 9.92}, {"member": "e⁻ + WF4 → WF3⁺ + F + 2 e⁻ (X = F)", "note": "The methods disagree on the spin of WF3⁺: the triplet is lower in PBE0-D3(BJ) and B2GP-PLYP-D3(BJ), by up to 0.09 eV. The relaxed WF3⁺ is taken as the singlet in every method. In ωB97M-V, WF3⁺ is a mixture of spins (⟨S²⟩ is 0.47, against 0.00 for a pure singlet), and no energy is corrected for that.", "ωB97M-V": 13.88, "PBE0-D3(BJ)": 13.72, "r²SCAN-D4": 13.83, "B2GP-PLYP-D3(BJ)": 13.9, "CCSD(T)": 13.96}, {"member": "e⁻ + WCl4 → WCl3⁺ + Cl + 2 e⁻ (X = Cl)", "note": "The singlet of WCl3⁺ lies too close to its triplet to be sure of its spin.", "ωB97M-V": 12.11, "PBE0-D3(BJ)": 12.07, "r²SCAN-D4": 12.09, "B2GP-PLYP-D3(BJ)": 12.05, "CCSD(T)": 11.99}, {"member": "e⁻ + WBr4 → WBr3⁺ + Br + 2 e⁻ (X = Br)", "note": "The singlet of WBr3⁺ lies too close to its triplet to be sure of its spin.", "ωB97M-V": 11.24, "PBE0-D3(BJ)": 11.26, "r²SCAN-D4": 11.28, "B2GP-PLYP-D3(BJ)": 11.28, "CCSD(T)": 11.17}, {"member": "e⁻ + W(OH)4 → W(OH)3⁺ + OH + 2 e⁻ (X = OH, hydroxo)", "ωB97M-V": 10.66, "PBE0-D3(BJ)": 10.68, "r²SCAN-D4": 10.82, "B2GP-PLYP-D3(BJ)": 10.68, "CCSD(T)": 10.72}, {"member": "e⁻ + W(OMe)4 → W(OMe)3⁺ + OCH3 + 2 e⁻ (X = OMe, methoxo)", "ωB97M-V": 9.47, "PBE0-D3(BJ)": 9.39, "r²SCAN-D4": 9.51, "B2GP-PLYP-D3(BJ)": 9.49}], "agreement": {"margin": 0.05, "all methods": {"on_each_member's_sign": {"agree": 7, "disagree": 0}, "on_each_pair's_order": {"agree": 21, "disagree": 0}}, "PBE0-D3(BJ) against ωB97M-V": {"on_each_member's_sign": {"agree": 7, "disagree": 0}, "on_each_pair's_order": {"agree": 21, "disagree": 0}, "mean_difference": -0.0729, "mean_absolute_difference_as_percent_of_the_mean_size": 0.7, "mean_absolute_difference_in_changes_between_members_as_percent_of_their_mean_size": 5.3}, "r²SCAN-D4 against ωB97M-V": {"on_each_member's_sign": {"agree": 7, "disagree": 0}, "on_each_pair's_order": {"agree": 21, "disagree": 0}, "mean_difference": 0.00286, "mean_absolute_difference_as_percent_of_the_mean_size": 0.7, "mean_absolute_difference_in_changes_between_members_as_percent_of_their_mean_size": 7.5}, "B2GP-PLYP-D3(BJ) against ωB97M-V": {"on_each_member's_sign": {"agree": 7, "disagree": 0}, "on_each_pair's_order": {"agree": 21, "disagree": 0}, "mean_difference": -0.0214, "mean_absolute_difference_as_percent_of_the_mean_size": 0.4, "mean_absolute_difference_in_changes_between_members_as_percent_of_their_mean_size": 4.0}, "CCSD(T) against ωB97M-V": {"on_each_member's_sign": {"agree": 6, "disagree": 0}, "on_each_pair's_order": {"agree": 15, "disagree": 0}, "mean_difference": -0.0367, "mean_absolute_difference_as_percent_of_the_mean_size": 0.7, "mean_absolute_difference_in_changes_between_members_as_percent_of_their_mean_size": 7.6}}}, {"quantity": "the threshold at 0 K of dissociative attachment, with the electron on what remains, in eV", "methods_and_checks": ["A threshold is the least energy that an electron has to bring for the parts at rest, with no barrier or resonance calculated, and a negative one means that the step gives out energy. Single points in PySCF, in a triple-zeta basis with diffuse functions (quadruple zeta for CCSD(T)), on ωB97X-D3(BJ) structures, with a shared spin–orbit shift and, unless the value is vertical, zero-point energy. A member may never have been made. Each ion has the lowest form that any start reached. Other isomers weren't searched for, and may lie lower. Thresholds of attachment aren't checked against measurements."], "members": [{"member": "e⁻ + WH4 → WH3⁻ + H (X = H)", "ωB97M-V": 2.08, "PBE0-D3(BJ)": 1.93, "r²SCAN-D4": 2.1, "B2GP-PLYP-D3(BJ)": 2.1, "CCSD(T)": 1.96}, {"member": "e⁻ + WMe4 → WMe3⁻ + CH3 (X = Me)", "note": "In ωB97M-V, WMe3⁻ is a mixture of spins (⟨S²⟩ is 2.25, against 2.00 for a pure triplet), and no energy is corrected for that.", "ωB97M-V": 2.76, "PBE0-D3(BJ)": 2.73, "r²SCAN-D4": 2.65, "B2GP-PLYP-D3(BJ)": 2.84, "CCSD(T)": 2.49}, {"member": "e⁻ + WF4 → WF3⁻ + F (X = F)", "ωB97M-V": 4.25, "PBE0-D3(BJ)": 4.11, "r²SCAN-D4": 4.45, "B2GP-PLYP-D3(BJ)": 4.22, "CCSD(T)": 4.14}, {"member": "e⁻ + WCl4 → WCl3⁻ + Cl (X = Cl)", "ωB97M-V": 1.96, "PBE0-D3(BJ)": 2.06, "r²SCAN-D4": 2.29, "B2GP-PLYP-D3(BJ)": 2.17, "CCSD(T)": 1.88}, {"member": "e⁻ + WBr4 → WBr3⁻ + Br (X = Br)", "ωB97M-V": 1.03, "PBE0-D3(BJ)": 1.29, "r²SCAN-D4": 1.53, "B2GP-PLYP-D3(BJ)": 1.51, "CCSD(T)": 1.09}, {"member": "e⁻ + W(OH)4 → W(OH)3⁻ + OH (X = OH, hydroxo)", "note": "In the reference determinant of B2GP-PLYP-D3(BJ), W(OH)3⁻ is a mixture of spins (⟨S²⟩ is 2.36, against 2.00 for a pure triplet), which makes B2GP-PLYP-D3(BJ) less sure.", "ωB97M-V": 3.61, "PBE0-D3(BJ)": 3.47, "r²SCAN-D4": 3.64, "B2GP-PLYP-D3(BJ)": 3.68, "CCSD(T)": 3.44}, {"member": "e⁻ + W(OMe)4 → W(OMe)3⁻ + OCH3 (X = OMe, methoxo)", "note": "In the reference determinant of B2GP-PLYP-D3(BJ), W(OMe)3⁻ is a mixture of spins (⟨S²⟩ is 2.17, against 2.00 for a pure triplet), which makes B2GP-PLYP-D3(BJ) less sure.", "ωB97M-V": 3.83, "PBE0-D3(BJ)": 3.7, "r²SCAN-D4": 3.86}]}]}